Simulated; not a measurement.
{"formula": "C15H9NO6", "space_group": "P-1", "property": "orbital make-up of the electronic states", "method": {"name": "r²SCAN+rVV10, with Löwdin's projections of the states", "program": "our DFT code", "known_error": "In our tests on 61 crystals, our DFT code and VASP agreed within 0.05 eV on a centre and 1 point on a share nine times in ten, but another choice of orbitals often changes a share by 10 to 60% of itself, and typically moves a centre by 0.1 eV, or by 0.3 for an early metal's d and 0.7 for a metal's p."}, "notes": ["Our DFT code projects the states on free atoms' orbitals, made orthogonal by Löwdin's method, and our own script averages over energy, so counts and shares are approximate.", "A shell's centre is the mean energy of the middle 80% of its filled states, over all its element's atoms, and its marks are the means around their 10% and 90% points. Its count includes its share of the bonds, so a formally empty shell has one too.", "Energies are from the valence-band top, and states are counted down to −12 eV. A shell may have gaps between its marks, so its centre is a mean and needn't be a level. Weight in a distant band can pull a mark far out, and the centre too.", "The shares of the highest filled and the lowest empty state are means over any states that are degenerate with them. Those within 0.3 eV can differ, since a flatter band nearby can outweigh that state.", "The rest of the states lies in shells that aren't named, such as most elements' outer s, or in no orbital, as between the atoms."], "caution": "Some of these results are doubtful; see the notes after them.", "structure": {"cell": {"a": 7.742, "b": 7.99, "c": 11.011, "alpha": 88.02, "beta": 67.29, "gamma": 70.08}, "sites": [["C", "2i", 0.1018, 0.012, 0.1677], ["C", "2i", 0.1155, 0.1487, 0.0886], ["C", "2i", 0.2074, 0.6481, 0.2608], ["C", "2i", 0.2242, 0.7914, 0.3111], ["C", "2i", 0.2327, 0.4815, 0.4348], ["C", "2i", 0.2328, 0.9431, 0.2322], ["C", "2i", 0.2459, 0.3176, 0.4835], ["C", "2i", 0.2393, 0.6247, 0.5005], ["C", "2i", 0.2369, 0.7896, 0.4402], ["C", "2i", 0.2554, 0.5977, 0.6232], ["C", "2i", 0.2635, 0.2951, 0.6044], ["C", "2i", 0.2607, 0.2246, 0.0702], ["C", "2i", 0.2656, 0.4374, 0.6753], ["C", "2i", 0.3786, 0.0156, 0.2143], ["C", "2i", 0.393, 0.1539, 0.1343], ["H", "2i", -0.0156, 0.9589, 0.1824], ["H", "2i", 0.0106, 0.2036, 0.0423], ["H", "2i", 0.1924, 0.6416, 0.1676], ["H", "2i", 0.2381, 0.211, 0.4302], ["H", "2i", 0.2625, 0.7058, 0.6753], ["H", "2i", 0.2764, 0.4173, 0.7705], ["H", "2i", 0.2717, 0.0515, 0.601], ["H", "2i", 0.3781, 0.3923, 0.9909], ["H", "2i", 0.4856, 0.9655, 0.2595], ["O", "2i", 0.2108, 0.4967, 0.3171], ["O", "2i", 0.2443, 0.9206, 0.493], ["O", "2i", 0.2644, 0.359, 0.9955], ["O", "2i", 0.2757, 0.1407, 0.6586], ["O", "2i", 0.3457, 0.835, 0.8201], ["O", "2i", 0.436, 0.6552, 0.9535], ["N", "2i", 0.4544, 0.7766, 0.8795]], "relaxed_in": "r²SCAN+rVV10", "starting_structure": "a measured one from the Crystallography Open Database"}, "values": {"filled_shells": {"C 2p": {"electrons_per_atom": 2.6, "centre_eV": -5.13, "lower_mark_eV": -9.7, "upper_mark_eV": -1.0}, "H 1s": {"electrons_per_atom": 0.6, "centre_eV": -6.3, "lower_mark_eV": -10.2, "upper_mark_eV": -3.5}, "O 2p": {"electrons_per_atom": 4.4, "centre_eV": -4.58, "lower_mark_eV": -9.1, "upper_mark_eV": -1.2}, "N 2p": {"electrons_per_atom": 1.9, "centre_eV": -8.48, "lower_mark_eV": -9.2, "upper_mark_eV": -6.8}}, "shares_within_0.3_eV_of_the_valence_band_top_percent": {"C 2p": 72, "O 2p": 26, "the rest": 1}, "shares_within_0.3_eV_of_the_conduction_band_bottom_percent": {"O 2p": 42, "C 2p": 28, "N 2p": 26, "the rest": 3}, "shares_of_the_highest_filled_state_percent": {"C 2p": 74, "O 2p": 24, "the rest": 1}, "shares_of_the_lowest_empty_state_percent": {"O 2p": 40, "C 2p": 30, "N 2p": 26, "the rest": 3}}, "ground_state": {"method": "r²SCAN+rVV10", "program": "our DFT code", "energy_above_hull_meV_per_atom": 340, "magnetic_order": "none"}, "notes_on_the_results": {"notes": ["What a shell has below the lowest energy that is counted, as in the 2s bands of N, O and F, is left out, so its count can be short. That limit may run through a band here, so the marks and centres of H 1s may depend on it.", "The remaining notes are on the crystal's structure and ground state.", "Its volume ends 6% smaller than in the measured structure from which it began. The calculation leaves out thermal and zero-point expansion.", "In our tests on crystals of molecules, so narrow a gap in r²SCAN+rVV10 was typically 25 to 40% narrower than HSE06's, which may itself be too narrow."]}, "run_times": {"this_property": ["Our DFT code, r²SCAN+rVV10 single point with density of states (62 atoms, 48 k-points, 384-point k-mesh for the density of states): 2.1 min on 16 vCPUs (AMD EPYC)."]}}